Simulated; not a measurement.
{"material": "amorphous GeO₂ on SiGe", "family": "amorphous insulators on silicon, germanium and other cubic channels", "design": {"channel": "SiGe", "host": "Ge", "guest": null, "share": 0.4, "nitrogen": 0}, "what": "one periodic stack of amorphous GeO₂ and SiGe(001), with two interfaces", "formula": "Ge88O104Si44", "method": "A stack is periodic, with two abrupt interfaces on SiGe(001), and has no native oxide, interlayer, hydrogen or fixed charge. The insulator has just enough extra anions to take the electrons of the faces' cut bonds. The channel is an unstrained, ordered cell of eight atoms, and not a random alloy. The insulator was melted and quenched between the faces by the learned potential PET-MAD, with every mass set to 25 u, under restraints that keep the channel whole, its back bonds free of anions, the anions apart and the film unpolarised. Then r²SCAN relaxed it for up to about eight steps at one k-point, with the channel's inner planes held, and lined up the two sides by the potentials at their atoms. The insulator's edges are medians over 6 cells of the glass alone, which PET-MAD quenched and r²SCAN relaxed. They are from PBE0 with 1/ε∞ of exact exchange, in one snapshot of PET-MAD's zero-point and 300 K vibrations. The channel's edges are HSE06's at r²SCAN's lattice, with the valence edge raised as spin–orbit coupling raises r²SCAN's. The code is our DFT code, but for the channel's lattice and spin–orbit shift and the glass's ε∞, which are VASP's.", "check_against_measurements": {"summary": "This method failed its check, against internal photoemission from one group on 12 channels and photoemission from seven groups on silicon. Between channels, a change in the insulator's conduction edge over the channel's valence edge was 0.68 eV off (root mean square), where 0.5 was allowed and predicting no change gives 0.70. A change of insulator was 0.69 eV off for electrons, against 0.64, and 0.87 for holes, against 0.92. Without silica, both were about twice as far off as predicting no change. Against internal photoemission, the conduction edges of insulators other than silica lay 0.5 eV too low on silicon, on average, and 0.5 eV too high on germanium. Barriers for holes were 0.7 eV too high on average, and Al₂O₃'s and HfO₂'s on silicon 0.9 to 2.3 eV too high. Nine of the alloy channels weren't compared, SiGe among them. The channel's gap, which the barrier for electrons subtracts, is unchecked, as are the density, the permittivity and the bonds.", "properties": {}}, "caveats": ["The potential feels no long-range field, and it sets where the ions near the interface end up, and so the interface's dipole. Melting eight pairs again in r²SCAN moved their mean barriers by up to 0.7 eV, and the standard errors leave that out.", "A stack has a gap if r²SCAN gives it over 0.3 eV at its one k-point. The others are averaged in, and the mean is unsound if they are the majority.", "By our own rule, a cell is partly crystallised if its cations' strongest Bragg peak is over half a perfect crystal's. Glassy ones have 0.15 to 0.4 of it, and some lie between.", "The hybrid's gaps of these glasses can miss those of real films by about 2 eV either way. Silica's is 9.9 eV against a measured 8.9 (Afanas'ev and Stesmans, 2000)."], "this_stack": {"electron_barrier_ev": null, "hole_barrier_ev": null, "r2scan_gap_at_one_k_point_ev": 0.104}, "mean_of_all_stacks": {"electron_barrier_ev": null, "hole_barrier_ev": null, "percent_with_a_gap": 40.0}, "partly_crystallised": false, "strongest_bragg_peak_of_the_cations": 0.292, "mean_atom_of_the_channel_faces": {"bonds_to_insulator_anions": 2.25, "bonds_to_insulator_cations": 0.0, "bonds_along_the_face": 0.0, "share_with_under_four_bonds": 0.0}, "largest_force_left_ev_angstrom": 0.049, "quench_ps": 15.3, "structure_from_learned_potential": {"lattice_angstrom": [[11.106, 0.0, 0.0], [0.0, 11.106, 0.0], [0.0, 0.0, 33.696]], "sites_fractional": [["Si", 0.0313, 0.0259, 0.4099], ["Ge", 0.2471, 0.2289, 0.4069], ["Si", 0.0179, 0.5241, 0.4146], ["Ge", 0.2251, 0.7373, 0.4072], ["Si", 0.5228, 0.9904, 0.4243], ["Ge", 0.6967, 0.2369, 0.412], ["Si", 0.5227, 0.5754, 0.4338], ["Ge", 0.7471, 0.7414, 0.41], ["Si", 0.1177, 0.376, 0.3736], ["Ge", 0.3962, 0.1135, 0.3682], ["Si", 0.1187, 0.882, 0.3665], ["Ge", 0.3926, 0.6205, 0.3758], ["Si", 0.6025, 0.3873, 0.3696], ["Ge", 0.8708, 0.1311, 0.3755], ["Si", 0.6164, 0.8785, 0.3712], ["Ge", 0.884, 0.6231, 0.3698], ["Si", 0.9986, 0.2506, 0.3314], ["Ge", 0.2513, 0.0036, 0.3284], ["Si", 0.0015, 0.7502, 0.3283], ["Ge", 0.2504, 0.4995, 0.3327], ["Si", 0.5045, 0.2527, 0.3279], ["Ge", 0.7481, 0.0026, 0.3314], ["Si", 0.5021, 0.7488, 0.3305], ["Ge", 0.7466, 0.4979, 0.3307], ["Si", 0.1223, 0.125, 0.2884], ["Ge", 0.3778, 0.375, 0.2884], ["Si", 0.1223, 0.625, 0.2884], ["Ge", 0.3778, 0.875, 0.2884], ["Si", 0.6223, 0.125, 0.2884], ["Ge", 0.8778, 0.375, 0.2884], ["Si", 0.6223, 0.625, 0.2884], ["Ge", 0.8778, 0.875, 0.2884], ["Si", 0.0027, 0.0, 0.2472], ["Ge", 0.2472, 0.25, 0.2472], ["Si", 0.0027, 0.5, 0.2472], ["Ge", 0.2472, 0.75, 0.2472], ["Si", 0.5027, 0.0, 0.2472], ["Ge", 0.7472, 0.25, 0.2472], ["Si", 0.5027, 0.5, 0.2472], ["Ge", 0.7472, 0.75, 0.2472], ["Si", 0.1223, 0.375, 0.206], ["Ge", 0.3778, 0.125, 0.206], ["Si", 0.1223, 0.875, 0.206], ["Ge", 0.3778, 0.625, 0.206], ["Si", 0.6223, 0.375, 0.206], ["Ge", 0.8778, 0.125, 0.206], ["Si", 0.6223, 0.875, 0.206], ["Ge", 0.8778, 0.625, 0.206], ["Si", 0.0027, 0.25, 0.1648], ["Ge", 0.2472, 0.0, 0.1648], ["Si", 0.0027, 0.75, 0.1648], ["Ge", 0.2472, 0.5, 0.1648], ["Si", 0.5027, 0.25, 0.1648], ["Ge", 0.7472, 0.0, 0.1648], ["Si", 0.5027, 0.75, 0.1648], ["Ge", 0.7472, 0.5, 0.1648], ["Si", 0.1223, 0.125, 0.1236], ["Ge", 0.3778, 0.375, 0.1236], ["Si", 0.1223, 0.625, 0.1236], ["Ge", 0.3778, 0.875, 0.1236], ["Si", 0.6223, 0.125, 0.1236], ["Ge", 0.8778, 0.375, 0.1236], ["Si", 0.6223, 0.625, 0.1236], ["Ge", 0.8778, 0.875, 0.1236], ["Si", 0.0086, 0.0034, 0.0811], ["Ge", 0.2457, 0.2527, 0.0807], ["Si", 0.0081, 0.5001, 0.0855], ["Ge", 0.2511, 0.7449, 0.0821], ["Si", 0.5075, 0.9899, 0.0785], ["Ge", 0.7459, 0.2467, 0.0807], ["Si", 0.5003, 0.5053, 0.0819], ["Ge", 0.7456, 0.7461, 0.0838], ["Si", 0.1201, 0.385, 0.042], ["Ge", 0.3671, 0.1131, 0.0381], ["Si", 0.1282, 0.8709, 0.0408], ["Ge", 0.3938, 0.6421, 0.0383], ["Si", 0.6205, 0.3808, 0.0409], ["Ge", 0.8855, 0.1286, 0.0393], ["Si", 0.614, 0.8348, 0.0362], ["Ge", 0.8951, 0.6352, 0.0485], ["Si", 0.9788, 0.2899, 0.9997], ["Ge", 0.2769, 0.9596, 0.994], ["Si", 0.9842, 0.7695, 0.002], ["Ge", 0.2613, 0.4992, 0.0005], ["Si", 0.4951, 0.318, 0.9874], ["Ge", 0.7704, 0.9641, 0.0075], ["Si", 0.6057, 0.6985, 0.9731], ["Ge", 0.779, 0.4992, 0.0103], ["O", 0.0323, 0.2943, 0.8228], ["Ge", 0.0368, 0.8598, 0.6971], ["Ge", 0.8457, 0.7723, 0.7546], ["O", 0.121, 0.7642, 0.9062], ["Ge", 0.8662, 0.9215, 0.4785], ["Ge", 0.5404, 0.4913, 0.9207], ["Ge", 0.9398, 0.6897, 0.5772], ["O", 0.5928, 0.5335, 0.5476], ["O", 0.4698, 0.0546, 0.8093], ["O", 0.2308, 0.7911, 0.4567], ["O", 0.8738, 0.3849, 0.9868], ["O", 0.3624, 0.3717, 0.9928], ["Ge", 0.3874, 0.3763, 0.4809], ["O", 0.7, 0.0265, 0.6653], ["O", 0.1922, 0.4992, 0.6613], ["O", 0.4065, 0.4266, 0.7476], ["Ge", 0.9615, 0.5168, 0.5084], ["Ge", 0.8239, 0.3287, 0.5609], ["Ge", 0.8308, 0.073, 0.8305], ["O", 0.5196, 0.7242, 0.5963], ["O", 0.4397, 0.925, 0.9852], ["Ge", 0.9097, 0.3369, 0.8512], ["Ge", 0.2342, 0.8682, 0.9039], ["Ge", 0.9705, 0.9618, 0.572], ["O", 0.5538, 0.1014, 0.5131], ["O", 0.987, 0.8376, 0.7462], ["Ge", 0.4952, 0.6954, 0.7047], ["Ge", 0.4479, 0.2816, 0.7376], ["Ge", 0.7383, 0.5613, 0.7086], ["O", 0.8841, 0.8651, 0.9852], ["O", 0.8325, 0.46, 0.532], ["O", 0.127, 0.6168, 0.4211], ["O", 0.929, 0.1439, 0.673], ["O", 0.2083, 0.2378, 0.5344], ["O", 0.066, 0.686, 0.9751], ["O", 0.6614, 0.6077, 0.4245], ["Ge", 0.2733, 0.4402, 0.8754], ["O", 0.3695, 0.5161, 0.592], ["O", 0.9137, 0.9099, 0.5271], ["O", 0.0406, 0.169, 0.7487], ["O", 0.3876, 0.7464, 0.737], ["O", 0.0637, 0.2334, 0.965], ["Ge", 0.591, 0.0911, 0.7766], ["Ge", 0.6397, 0.677, 0.5663], ["O", 0.8562, 0.4828, 0.8457], ["O", 0.5879, 0.9018, 0.4574], ["O", 0.4998, 0.4373, 0.4505], ["O", 0.5112, 0.0136, 0.9103], ["O", 0.4579, 0.3181, 0.5317], ["Ge", 0.1206, 0.2613, 0.7814], ["O", 0.3308, 0.1746, 0.7484], ["O", 0.548, 0.0102, 0.7341], ["O", 0.947, 0.5629, 0.9231], ["Ge", 0.3447, 0.7739, 0.7872], ["Ge", 0.4018, 0.6473, 0.6202], ["Ge", 0.0892, 0.2544, 0.914], ["O", 0.9688, 0.6639, 0.5262], ["O", 0.2976, 0.2771, 0.4569], ["O", 0.7374, 0.588, 0.6558], ["O", 0.1335, 0.123, 0.4222], ["O", 0.3334, 0.3012, 0.6235], ["O", 0.5907, 0.8164, 0.8546], ["O", 0.6121, 0.8013, 0.9385], ["O", 0.1703, 0.3869, 0.758], ["Ge", 0.6358, 0.9297, 0.7005], ["Ge", 0.5327, 0.7995, 0.4921], ["Ge", 0.2189, 0.0836, 0.5441], ["O", 0.855, 0.6229, 0.7365], ["Ge", 0.0669, 0.1381, 0.6985], ["O", 0.1259, 0.9906, 0.6941], ["O", 0.2129, 0.942, 0.8578], ["O", 0.3806, 0.9887, 0.4392], ["O", 0.232, 0.3067, 0.9023], ["Ge", 0.3027, 0.912, 0.4776], ["O", 0.4915, 0.242, 0.6887], ["O", 0.5468, 0.8215, 0.6774], ["O", 0.8032, 0.7744, 0.8039], ["O", 0.0934, 0.3405, 0.6053], ["O", 0.1026, 0.0473, 0.5764], ["O", 0.6062, 0.6152, 0.7305], ["O", 0.5763, 0.2436, 0.7661], ["Ge", 0.4809, 0.2818, 0.6397], ["O", 0.0696, 0.1129, 0.8921], ["O", 0.98, 0.0309, 0.8189], ["O", 0.9115, 0.8843, 0.6662], ["O", 0.4218, 0.4868, 0.888], ["O", 0.4736, 0.1671, 0.9881], ["O", 0.1587, 0.5464, 0.8791], ["O", 0.9521, 0.2454, 0.5478], ["Ge", 0.4871, 0.1655, 0.5555], ["O", 0.197, 0.0019, 0.5008], ["Ge", 0.1377, 0.6362, 0.6416], ["O", 0.2047, 0.1401, 0.8115], ["O", 0.5726, 0.4072, 0.6291], ["O", 0.4372, 0.6013, 0.6678], ["Ge", 0.75, 0.8197, 0.8499], ["O", 0.4798, 0.6705, 0.4676], ["O", 0.803, 0.222, 0.8442], ["O", 0.7836, 0.6816, 0.5856], ["O", 0.953, 0.4951, 0.457], ["O", 0.1016, 0.7245, 0.6826], ["O", 0.3452, 0.4987, 0.5106], ["O", 0.5878, 0.1216, 0.4272], ["Ge", 0.33, 0.0609, 0.7843], ["O", 0.3758, 0.7978, 0.8994], ["Ge", 0.2839, 0.4889, 0.7802], ["Ge", 0.8516, 0.0229, 0.6517], ["O", 0.9904, 0.9514, 0.4485], ["Ge", 0.4472, 0.4764, 0.5505], ["O", 0.7436, 0.4021, 0.6978], ["O", 0.8073, 0.7905, 0.4573], ["O", 0.819, 0.7232, 0.8827], ["O", 0.5045, 0.5996, 0.9584], ["O", 0.0082, 0.823, 0.5926], ["Ge", 0.1003, 0.6148, 0.9253], ["O", 0.5563, 0.3512, 0.9454], ["O", 0.7853, 0.0557, 0.4777], ["O", 0.7154, 0.2826, 0.4629], ["Ge", 0.8286, 0.5685, 0.8896], ["O", 0.4035, 0.8592, 0.5138], ["O", 0.0183, 0.5935, 0.6097], ["O", 0.7403, 0.8501, 0.7275], ["O", 0.2103, 0.5227, 0.9517], ["O", 0.093, 0.4474, 0.5252], ["O", 0.2324, 0.9734, 0.9437], ["O", 0.7091, 0.2355, 0.5445], ["O", 0.2593, 0.714, 0.6186], ["Ge", 0.5206, 0.8567, 0.899], ["Ge", 0.6928, 0.1661, 0.4973], ["O", 0.6801, 0.5177, 0.8993], ["O", 0.1654, 0.2464, 0.6806], ["O", 0.8159, 0.3615, 0.6115], ["O", 0.3629, 0.0719, 0.5634], ["O", 0.7866, 0.9661, 0.8656], ["O", 0.2733, 0.9216, 0.774], ["O", 0.8579, 0.0337, 0.5995], ["O", 0.6862, 0.0437, 0.9695], ["O", 0.2906, 0.3943, 0.8261], ["O", 0.5408, 0.1808, 0.6036], ["O", 0.7358, 0.0468, 0.7897], ["Ge", 0.0904, 0.3188, 0.5547], ["Ge", 0.1962, 0.3513, 0.6439], ["O", 0.7278, 0.618, 0.9766], ["Ge", 0.5329, 0.0334, 0.9614], ["O", 0.9597, 0.3318, 0.9002], ["Ge", 0.1108, 0.0553, 0.8465], ["Ge", 0.7208, 0.4312, 0.6459], ["O", 0.6466, 0.776, 0.526]]}, "structure_after_r2scan": {"lattice_angstrom": [[11.106, 0.0, 0.0], [0.0, 11.106, 0.0], [0.0, 0.0, 33.696]], "sites_fractional": [["Si", 0.0282, 0.0257, 0.411], ["Ge", 0.2438, 0.2284, 0.4069], ["Si", 0.0196, 0.5244, 0.4146], ["Ge", 0.2219, 0.7401, 0.4084], ["Si", 0.5176, 0.9956, 0.4217], ["Ge", 0.6974, 0.2386, 0.412], ["Si", 0.5171, 0.5822, 0.4338], ["Ge", 0.7449, 0.7439, 0.4107], ["Si", 0.1177, 0.3757, 0.374], ["Ge", 0.3926, 0.1149, 0.3687], ["Si", 0.1166, 0.8827, 0.367], ["Ge", 0.3892, 0.6255, 0.376], ["Si", 0.6084, 0.383, 0.3678], ["Ge", 0.8697, 0.1313, 0.3752], ["Si", 0.6176, 0.879, 0.3716], ["Ge", 0.8838, 0.6251, 0.3709], ["Si", 0.9983, 0.2509, 0.3317], ["Ge", 0.2505, 0.0028, 0.3288], ["Si", 0.0011, 0.7504, 0.3285], ["Ge", 0.2501, 0.4997, 0.333], ["Si", 0.5014, 0.2506, 0.328], ["Ge", 0.7477, 0.002, 0.3312], ["Si", 0.5026, 0.7501, 0.3307], ["Ge", 0.7479, 0.5002, 0.3308], ["Si", 0.1223, 0.125, 0.2884], ["Ge", 0.3778, 0.375, 0.2884], ["Si", 0.1223, 0.625, 0.2884], ["Ge", 0.3778, 0.875, 0.2884], ["Si", 0.6223, 0.125, 0.2884], ["Ge", 0.8778, 0.375, 0.2884], ["Si", 0.6223, 0.625, 0.2884], ["Ge", 0.8778, 0.875, 0.2884], ["Si", 0.0027, 0.0, 0.2472], ["Ge", 0.2472, 0.25, 0.2472], ["Si", 0.0027, 0.5, 0.2472], ["Ge", 0.2472, 0.75, 0.2472], ["Si", 0.5027, 0.0, 0.2472], ["Ge", 0.7472, 0.25, 0.2472], ["Si", 0.5027, 0.5, 0.2472], ["Ge", 0.7472, 0.75, 0.2472], ["Si", 0.1223, 0.375, 0.206], ["Ge", 0.3778, 0.125, 0.206], ["Si", 0.1223, 0.875, 0.206], ["Ge", 0.3778, 0.625, 0.206], ["Si", 0.6223, 0.375, 0.206], ["Ge", 0.8778, 0.125, 0.206], ["Si", 0.6223, 0.875, 0.206], ["Ge", 0.8778, 0.625, 0.206], ["Si", 0.0027, 0.25, 0.1648], ["Ge", 0.2472, 0.0, 0.1648], ["Si", 0.0027, 0.75, 0.1648], ["Ge", 0.2472, 0.5, 0.1648], ["Si", 0.5027, 0.25, 0.1648], ["Ge", 0.7472, 0.0, 0.1648], ["Si", 0.5027, 0.75, 0.1648], ["Ge", 0.7472, 0.5, 0.1648], ["Si", 0.1223, 0.125, 0.1236], ["Ge", 0.3778, 0.375, 0.1236], ["Si", 0.1223, 0.625, 0.1236], ["Ge", 0.3778, 0.875, 0.1236], ["Si", 0.6223, 0.125, 0.1236], ["Ge", 0.8778, 0.375, 0.1236], ["Si", 0.6223, 0.625, 0.1236], ["Ge", 0.8778, 0.875, 0.1236], ["Si", 0.0078, 0.0045, 0.0816], ["Ge", 0.2455, 0.2537, 0.0811], ["Si", 0.0068, 0.5007, 0.0858], ["Ge", 0.2503, 0.7433, 0.0828], ["Si", 0.5065, 0.9873, 0.078], ["Ge", 0.7461, 0.2464, 0.0812], ["Si", 0.4966, 0.5074, 0.0817], ["Ge", 0.7472, 0.7441, 0.0836], ["Si", 0.118, 0.3835, 0.0426], ["Ge", 0.3617, 0.1101, 0.0386], ["Si", 0.1258, 0.869, 0.0426], ["Ge", 0.3913, 0.646, 0.037], ["Si", 0.618, 0.3796, 0.0421], ["Ge", 0.8831, 0.1268, 0.0392], ["Si", 0.6154, 0.8316, 0.0353], ["Ge", 0.8941, 0.6318, 0.0467], ["Si", 0.9774, 0.2869, 0.0015], ["Ge", 0.2768, 0.9534, 0.9955], ["Si", 0.9857, 0.771, 0.0019], ["Ge", 0.2588, 0.4978, 0.0027], ["Si", 0.4927, 0.3162, 0.9891], ["Ge", 0.7699, 0.9616, 0.008], ["Si", 0.6061, 0.6982, 0.9739], ["Ge", 0.776, 0.494, 0.0101], ["O", 0.0316, 0.2892, 0.8252], ["Ge", 0.0351, 0.8629, 0.6981], ["Ge", 0.8431, 0.7737, 0.7555], ["O", 0.124, 0.7516, 0.9014], ["Ge", 0.8605, 0.9244, 0.4792], ["Ge", 0.5369, 0.4904, 0.9223], ["Ge", 0.9318, 0.6942, 0.5769], ["O", 0.5842, 0.5417, 0.5461], ["O", 0.4724, 0.0642, 0.8113], ["O", 0.2264, 0.7938, 0.4579], ["O", 0.8711, 0.3788, 0.9872], ["O", 0.36, 0.3699, 0.9937], ["Ge", 0.3825, 0.3795, 0.4797], ["O", 0.6993, 0.0316, 0.6675], ["O", 0.1837, 0.503, 0.6607], ["O", 0.405, 0.4287, 0.7477], ["Ge", 0.9554, 0.5209, 0.5082], ["Ge", 0.8138, 0.333, 0.5596], ["Ge", 0.8325, 0.0732, 0.8327], ["O", 0.5131, 0.7308, 0.5957], ["O", 0.4385, 0.9204, 0.985], ["Ge", 0.9115, 0.3363, 0.8543], ["Ge", 0.2319, 0.8609, 0.9044], ["Ge", 0.9645, 0.967, 0.5726], ["O", 0.5452, 0.1068, 0.5123], ["O", 0.9848, 0.8374, 0.7469], ["Ge", 0.4874, 0.7004, 0.7042], ["Ge", 0.4476, 0.2844, 0.7376], ["Ge", 0.732, 0.5662, 0.7087], ["O", 0.8838, 0.8645, 0.9851], ["O", 0.8246, 0.464, 0.5307], ["O", 0.1291, 0.6158, 0.4225], ["O", 0.9279, 0.1476, 0.6762], ["O", 0.1975, 0.2427, 0.534], ["O", 0.072, 0.698, 0.973], ["O", 0.6564, 0.6117, 0.4243], ["Ge", 0.2712, 0.4307, 0.8767], ["O", 0.3624, 0.5225, 0.5905], ["O", 0.9014, 0.9148, 0.5287], ["O", 0.045, 0.1731, 0.751], ["O", 0.3776, 0.7487, 0.736], ["O", 0.0635, 0.2281, 0.9672], ["Ge", 0.5935, 0.0961, 0.7781], ["Ge", 0.6327, 0.6836, 0.5653], ["O", 0.8556, 0.4807, 0.8482], ["O", 0.5843, 0.9078, 0.4563], ["O", 0.4941, 0.4427, 0.4494], ["O", 0.5075, 0.0119, 0.9115], ["O", 0.4519, 0.3253, 0.5309], ["Ge", 0.1244, 0.2661, 0.7843], ["O", 0.331, 0.1788, 0.7501], ["O", 0.5485, 0.0095, 0.737], ["O", 0.942, 0.5644, 0.9259], ["Ge", 0.3561, 0.7824, 0.7878], ["Ge", 0.3948, 0.6531, 0.6189], ["Ge", 0.0897, 0.2498, 0.9165], ["O", 0.9599, 0.6686, 0.5259], ["O", 0.2957, 0.2749, 0.457], ["O", 0.7324, 0.595, 0.6561], ["O", 0.1318, 0.1215, 0.4228], ["O", 0.328, 0.31, 0.6236], ["O", 0.589, 0.8187, 0.8551], ["O", 0.6125, 0.7982, 0.9382], ["O", 0.1667, 0.3936, 0.7602], ["Ge", 0.6337, 0.9328, 0.7018], ["Ge", 0.5299, 0.8082, 0.4913], ["Ge", 0.2137, 0.0892, 0.5438], ["O", 0.8485, 0.6241, 0.7374], ["Ge", 0.0675, 0.1418, 0.7009], ["O", 0.1244, 0.9935, 0.6958], ["O", 0.2141, 0.9424, 0.8594], ["O", 0.3768, 0.9898, 0.439], ["O", 0.234, 0.2956, 0.9033], ["Ge", 0.2997, 0.9161, 0.4777], ["O", 0.486, 0.2429, 0.6881], ["O", 0.5425, 0.8276, 0.6782], ["O", 0.7974, 0.777, 0.8043], ["O", 0.0856, 0.3368, 0.6066], ["O", 0.0984, 0.0493, 0.5763], ["O", 0.5989, 0.62, 0.7298], ["O", 0.5789, 0.2466, 0.7647], ["Ge", 0.4752, 0.2885, 0.6395], ["O", 0.0645, 0.1101, 0.8935], ["O", 0.9802, 0.0274, 0.8204], ["O", 0.9107, 0.8889, 0.667], ["O", 0.4179, 0.4822, 0.8895], ["O", 0.4726, 0.1651, 0.9891], ["O", 0.1503, 0.5293, 0.8808], ["O", 0.9431, 0.2493, 0.5482], ["Ge", 0.4825, 0.1739, 0.5548], ["O", 0.1942, 0.007, 0.5008], ["Ge", 0.131, 0.6405, 0.641], ["O", 0.2056, 0.1401, 0.8136], ["O", 0.5651, 0.4158, 0.6299], ["O", 0.4301, 0.6083, 0.6666], ["Ge", 0.7478, 0.8194, 0.8511], ["O", 0.477, 0.6756, 0.4686], ["O", 0.8049, 0.2203, 0.848], ["O", 0.7758, 0.6831, 0.5855], ["O", 0.9528, 0.4952, 0.457], ["O", 0.0978, 0.7276, 0.6825], ["O", 0.336, 0.5027, 0.5085], ["O", 0.5898, 0.1242, 0.4287], ["Ge", 0.3321, 0.0666, 0.7866], ["O", 0.3752, 0.794, 0.8996], ["Ge", 0.285, 0.4918, 0.7823], ["Ge", 0.8508, 0.0284, 0.6537], ["O", 0.9873, 0.9535, 0.4502], ["Ge", 0.4382, 0.4849, 0.5483], ["O", 0.7377, 0.4077, 0.6972], ["O", 0.8031, 0.7923, 0.4585], ["O", 0.8178, 0.7211, 0.8828], ["O", 0.5021, 0.6009, 0.9592], ["O", 0.0001, 0.8268, 0.5927], ["Ge", 0.0983, 0.6097, 0.9261], ["O", 0.5557, 0.3515, 0.9473], ["O", 0.7831, 0.0604, 0.4779], ["O", 0.7146, 0.2871, 0.4626], ["Ge", 0.8246, 0.5672, 0.8917], ["O", 0.4009, 0.8654, 0.514], ["O", 0.0109, 0.5981, 0.6094], ["O", 0.7392, 0.85, 0.7273], ["O", 0.2043, 0.5172, 0.9536], ["O", 0.0844, 0.4552, 0.5284], ["O", 0.2251, 0.9604, 0.9455], ["O", 0.7004, 0.2385, 0.543], ["O", 0.2515, 0.7187, 0.6177], ["Ge", 0.5187, 0.8557, 0.9001], ["Ge", 0.6845, 0.1683, 0.4955], ["O", 0.6748, 0.5173, 0.8994], ["O", 0.1655, 0.2487, 0.6815], ["O", 0.8056, 0.3689, 0.6101], ["O", 0.3572, 0.0826, 0.5638], ["O", 0.7861, 0.9648, 0.8669], ["O", 0.2798, 0.9266, 0.7748], ["O", 0.857, 0.041, 0.6017], ["O", 0.6852, 0.0416, 0.9698], ["O", 0.2883, 0.3875, 0.8268], ["O", 0.5361, 0.1902, 0.603], ["O", 0.7382, 0.0524, 0.7911], ["Ge", 0.0812, 0.3225, 0.5557], ["Ge", 0.19, 0.3542, 0.6444], ["O", 0.7257, 0.6126, 0.9761], ["Ge", 0.5316, 0.0319, 0.9626], ["O", 0.963, 0.3318, 0.903], ["Ge", 0.1102, 0.0541, 0.8482], ["Ge", 0.7144, 0.4387, 0.6454], ["O", 0.6421, 0.7857, 0.5262]]}, "definitions": "The barrier for holes is the channel's valence edge less the insulator's, and that for electrons is the insulator's conduction edge less the channel's. By our own rule, the glass's valence edge passes over one filled level for every 20 anions, which in oxides usually puts it 0.2 to 0.7 eV under the highest, and with nitrogen can put it further. Its conduction edge passes over up to as many empty levels that are spread over fewer than ten atoms.", "notes_on_the_results": {"why_null": "Most of this design's stacks have no gap, so charge can cross their interfaces and pin the line-up. The mean barriers are left null, as are those of each stack with no gap."}, "run_times": ["r²SCAN and HSE06 on the channel's crystal in our DFT code (8 atoms): 40 s on 16 vCPUs (AMD EPYC).", "melt, quench and vibrations of the glass with PET-MAD, 6 runs (114 atoms): 2,234 to 2,953 s each on 4 vCPUs (AMD EPYC).", "r²SCAN relaxation of the glass in our DFT code, 6 runs (114 atoms): 148 to 634 s each on 16 vCPUs (AMD EPYC, Intel Xeon).", "levels of the glass in our DFT code, once with HSE06 and twice with dielectric-dependent PBE0, 6 runs (114 atoms): 408 to 4,064 s each on 16 vCPUs (AMD EPYC, Intel Xeon).", "melt and quench of the insulator on the channel with PET-MAD, 10 runs (236 atoms): 1,265 to 1,844 s each on 16 vCPUs (AMD EPYC).", "r²SCAN relaxation of the stack in our DFT code, 10 runs (236 atoms): 173 to 905 s each on 16 vCPUs (AMD EPYC, Intel Xeon)."]}